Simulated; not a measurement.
{"subject": "InGaZnO₄ with S on 6.25% of the O sites (3.1×10²¹ cm⁻³)", "series": ["Dopants on 6.25% of the O sites of InGaZnO₄ (3.1×10²¹ cm⁻³)", "S on O in InGaZnO₄"], "host": {"name": "InGaZnO₄", "space_group": "R3m", "conventional_vectors_ang": {"a": [-1.655, 2.867, 0.0], "b": [3.311, 0.0, 0.0], "c": [0.0, 0.0, -25.765]}, "about": "Its lattice was relaxed beforehand in our DFT code, with r²SCAN. It's a crystal with its Ga and Zn in separate layers. Real IGZO has those mixed, and in transistors is mostly amorphous.", "conduction_edge_at": "Γ", "valence_edge_at": "0.33 of the way from Γ to Z"}, "cell": {"about": "One neutral dopant in a periodic cell with the undoped lattice, so the dopants form an ordered array, all of them substitutional, with no pairs, clusters or compensating defects. It doesn't show whether so much can be dissolved, or how much of it would be active in a real sample. In particular, one neutral dopant can't form a negative DX centre by taking another's electron.", "formula": "Zn4In4Ga4O15S", "nearest_dopants_apart_ang": 6.6, "vectors_ang": [[-3.311, 5.734, 0.0], [6.621, 0.0, 0.0], [0.0, -3.823, -8.588]]}, "structure": {"method": "r²SCAN in VASP 6.6.1 (our patched build), on a k-mesh of 4×4×4, shifted off Γ, with our own optimiser. PBEsol first relaxed 14 starts with no symmetry in a cell of 63 atoms: the dopant on each of the 4 distinct sites, and on the best one or two, with its neighbours moved out or in, with a bond broken in either of two ways, and shaken. r²SCAN then relaxed the lowest few there, each with the symmetry that it nearly had, and the best once more with no symmetry and a bond stretched. The lowest, and up to three others that might be lower at this concentration, were then relaxed in this cell. A form with less symmetry is taken only if it's lower by about 0.03 eV. In r²SCAN, a dopant whose valence differs from the replaced atom's began with a moment, and unless one is given lost it, or was lower without it. A hybrid's own relaxation, which wasn't run, might trap a carrier that this leaves free.", "site": "O 3a, beside 1 Ga and 3 Zn", "point_group": "3m", "keeps_the_site's_symmetry": true, "dopant's_move_ang": 0.18, "bonds_ang": ["Zn 2.194", "Zn 2.194", "Zn 2.194", "Ga 2.253"], "the_replaced_atom's_bonds_ang": ["Ga 1.971", "Zn 1.993", "Zn 1.993", "Zn 1.993"], "atoms_near_the_dopant_ang": ["S 0.000 0.000 0.000", "Zn -1.847 1.066 -0.514", "Zn 1.847 1.066 -0.514", "Zn 0.000 -2.133 -0.514", "Ga 0.000 0.000 2.253", "O -1.683 0.972 2.242", "O 1.683 0.972 2.242", "O 0.000 -1.943 2.242", "O -1.712 0.988 -2.432", "O 1.712 0.988 -2.432", "O 0.000 -1.977 -2.432"], "other_forms": [{"energy_over_it_eV": 0.12, "site": "O 3a, beside 1 Zn and 3 In", "point_group": "3m", "keeps_the_site's_symmetry": true, "dopant's_move_ang": 0.23, "bonds_ang": ["Zn 2.153", "In 2.426", "In 2.426", "In 2.426"]}], "notes": ["Another site or form lies close, and the other methods might prefer it."]}, "lattice_strain": {"method": "r²SCAN in VASP 6.6.1 (our patched build): the doped cell's stress, less the undoped cell's and corrected for the plane waves' cutoff and the forces left on its atoms, over the host's stiffness. This is the strain that would free the cell, to first order, averaged over the dopant's orientations. It includes the free carriers' own effect. The bands below are at the undoped lattice, and the gap's further change is the undoped host's under this strain, in r²SCAN.", "known_error": "Against measured lattices, for 17 dopants in Si, Ge, diamond, GaAs, GaSb and two oxides, the median error in the strain over the dopants' density was 0.25 Å³, or 9%, with every sign right, which passed our check. In those oxides, Nb's in SrTiO₃ was 1% too large, and Sn's in In₂O₃ 37% too small. It has no layered host.", "mean_linear_strain_percent": 1.249, "by_axis_percent": {"across c": 0.847, "along c": 2.054}, "linear_strain_over_the_dopants'_density_ang3": 4.07, "gap's_further_change_eV": -0.165}, "bands": {"method": "Each method is a self-consistent run in VASP 6.6.1 (our patched build) on the structure above, with a Gaussian smearing of 0.08 eV and no spin–orbit coupling. Our own script unfolds its orbitals by projecting them on the host's Bloch states. A doped cell's band edge is where most of the weight of the host's edge state has gone, so the dopant's own states may lie in the gap beyond it. Where the dopant splits degenerate states, an edge or valley is the mean of those that fold onto one k-point of the cell. Changes are from the same cell with no dopant, and an edge's own shift is against the mean potential at the cores of the host's atoms beyond the dopant's neighbours. A share on an atom is that of the weight within all the atoms' spheres. Carriers count as free where over half of their orbital (or 35%, if that gives a whole number of them) lies on the host's few states nearest the edge, or nearly all on its nearest dozen, and the edge itself holds some. Two filled orbitals that share one such state evenly count as one. The plane waves reach 430 eV, with the PAW files Ga_d_GW, In_d_GW, O_GW, S_GW and Zn_GW. The array folds host states near the conduction edge onto each other, and the dopant's self-consistent potential mixes them. The scattering potential is the root-mean-square matrix element between those that first become nearly level, about 2.69 eV from the edge and 1.12 Å⁻¹ apart, times the cell's volume. Where a second band is nearly level at the same wavevector, the mean includes the element with it too, which may be zero by symmetry. In the Born approximation the rate of scattering between them goes as its square. It isn't a mobility, and says nothing of scattering between other states. It's left out where the dopant mixes them strongly with further levels. Levels are from the doped cell's valence edge, and their ranges are over the k-points that were run. The dopant's own are the states with over a quarter of their weight on it, within the energies that were looked at.", "known_error": "For 11 isovalent dopants in tetrahedral hosts and In₂O₃, HSE06's change of gap, with the lattice free, always had the measured sign, and a median error of 0.02 eV, or 18% (15 to 34% in the meta-GGAs). It missed our check on the differences between one host's dopants. In our tests on F in ZnO and Al in Si, a cutoff of 620 eV with finer grids moved the meta-GGAs' change of gap, Fermi level and mass by at most 1%. For Al in 54 atoms of Si, a finer k-mesh moved HSE06's by 3%, 1% and under 1%. The array's shape matters. For 147 dopants in two shapes of cell, scaled to one concentration, r²SCAN's change of gap differed by a median of 0.012 eV (28% of it), and for one in ten by over 0.04 eV, or more than its own size. ", "HSE06, a screened hybrid": {"k_mesh": "3×3×3, through Γ", "spin": "It was run without spin.", "outcome": "It gives no free carriers.", "undoped_gap_eV": 2.996, "gap_change_eV": -0.45, "conduction_edge": {"shift_eV": 0.161, "weight_kept_percent": 94, "on_the_dopant_percent": 2.6}, "valence_edge": {"shift_eV": 0.611, "weight_kept_percent": 56, "on_the_dopant_percent": 33.0, "split_between": [{"shift_eV": -1.176, "weight_percent": 9}, {"shift_eV": -0.341, "weight_percent": 15}, {"shift_eV": 0.611, "weight_percent": 56}]}, "gap_between_the_cell's_filled_and_empty_bands_at_the_k_points_run_eV": 2.535, "conduction_band_at_the_level_that_one_electron_for_each_dopant_would_reach": {"slope_over_the_undoped_band's": 1.0, "at_each_pair_of_k_points": [0.99, 1.0], "with_only_the_seven_nearest_put_down_to_the_array": 0.98, "with_the_array's_own_slowing": 0.96, "weight_kept_percent": 92, "on_the_dopant_percent": 2.5, "mostly_in_its_shell": "p", "on_the_replaced_atom_when_undoped_percent": 2.5}, "scattering_potential_for_electrons_eV_ang3": 32.0, "dopant's_own_levels": [{"shell": "p", "lies": "in the valence band", "mean_eV": -0.39, "range_eV": [-0.75, 0.01], "filled_percent": 100, "on_the_dopant_percent": 30}], "energies_looked_at_eV": [-1.6, 6.0]}, "r²SCAN, a meta-GGA": {"k_mesh": "6×6×6, shifted off Γ", "spin": "It was run without spin.", "outcome": "It gives no free carriers.", "undoped_gap_eV": 1.748, "gap_change_eV": -0.22, "conduction_edge": {"shift_eV": 0.177, "weight_kept_percent": 94, "on_the_dopant_percent": 2.5}, "valence_edge": {"shift_eV": 0.396, "weight_kept_percent": 62, "on_the_dopant_percent": 28.0, "split_between": [{"shift_eV": -0.472, "weight_percent": 15}, {"shift_eV": 0.396, "weight_percent": 62}]}, "gap_between_the_cell's_filled_and_empty_bands_at_the_k_points_run_eV": 1.517, "conduction_band_at_the_level_that_one_electron_for_each_dopant_would_reach": {"slope_over_the_undoped_band's": 1.0, "at_each_pair_of_k_points": [0.99, 1.0], "with_only_the_seven_nearest_put_down_to_the_array": 0.98, "with_the_array's_own_slowing": 0.96, "weight_kept_percent": 92, "on_the_dopant_percent": 2.5, "mostly_in_its_shell": "p", "on_the_replaced_atom_when_undoped_percent": 2.6}, "scattering_potential_for_electrons_eV_ang3": 32.0, "dopant's_own_levels": [{"shell": "p", "lies": "in the valence band", "mean_eV": -0.26, "range_eV": [-0.58, 0.01], "filled_percent": 100, "on_the_dopant_percent": 28}], "energies_looked_at_eV": [-1.1, 5.0]}, "TASK, a meta-GGA made for band gaps": {"k_mesh": "6×6×6, shifted off Γ", "spin": "It was run without spin.", "outcome": "It gives no free carriers.", "undoped_gap_eV": 2.669, "gap_change_eV": -0.21, "conduction_edge": {"shift_eV": 0.154, "weight_kept_percent": 94, "on_the_dopant_percent": 2.5}, "valence_edge": {"shift_eV": 0.364, "weight_kept_percent": 64, "on_the_dopant_percent": 26.0, "split_between": [{"shift_eV": -0.546, "weight_percent": 15}, {"shift_eV": 0.364, "weight_percent": 64}]}, "gap_between_the_cell's_filled_and_empty_bands_at_the_k_points_run_eV": 2.447, "conduction_band_at_the_level_that_one_electron_for_each_dopant_would_reach": {"slope_over_the_undoped_band's": 1.0, "at_each_pair_of_k_points": [1.0, 1.0], "with_only_the_seven_nearest_put_down_to_the_array": 0.97, "with_the_array's_own_slowing": 0.95, "weight_kept_percent": 91, "on_the_dopant_percent": 2.4, "mostly_in_its_shell": "p", "on_the_replaced_atom_when_undoped_percent": 2.4}, "scattering_potential_for_electrons_eV_ang3": 38.0, "dopant's_own_levels": [{"shell": "p", "lies": "in the valence band", "mean_eV": -0.29, "range_eV": [-0.82, 0.01], "filled_percent": 100, "on_the_dopant_percent": 27}], "energies_looked_at_eV": [-1.1, 6.0]}, "LAK, a meta-GGA made for gaps and bonding": {"k_mesh": "6×6×6, shifted off Γ", "spin": "It was run without spin.", "outcome": "It gives no free carriers.", "undoped_gap_eV": 1.981, "gap_change_eV": -0.154, "conduction_edge": {"shift_eV": 0.193, "weight_kept_percent": 94, "on_the_dopant_percent": 2.4}, "valence_edge": {"shift_eV": 0.347, "weight_kept_percent": 64, "on_the_dopant_percent": 26.0, "split_between": [{"shift_eV": -0.509, "weight_percent": 14}, {"shift_eV": 0.347, "weight_percent": 64}]}, "gap_between_the_cell's_filled_and_empty_bands_at_the_k_points_run_eV": 1.817, "conduction_band_at_the_level_that_one_electron_for_each_dopant_would_reach": {"slope_over_the_undoped_band's": 1.0, "at_each_pair_of_k_points": [0.99, 1.0], "with_only_the_seven_nearest_put_down_to_the_array": 0.98, "with_the_array's_own_slowing": 0.96, "weight_kept_percent": 92, "on_the_dopant_percent": 2.4, "mostly_in_its_shell": "p", "on_the_replaced_atom_when_undoped_percent": 2.6}, "scattering_potential_for_electrons_eV_ang3": 34.0, "dopant's_own_levels": [{"shell": "p", "lies": "in the valence band", "mean_eV": -0.26, "range_eV": [-0.61, 0.01], "filled_percent": 100, "on_the_dopant_percent": 27}], "energies_looked_at_eV": [-1.1, 5.3]}, "agreement": "The methods agree on the number of free carriers. At the undoped lattice the gap narrows in HSE06, r²SCAN, TASK and LAK."}, "run_times": ["PBEsol relaxation of a doped cell in VASP, 14 runs (63 atoms): 204 to 521 s each on 8 vCPUs (AMD EPYC, Intel Xeon).", "r²SCAN relaxation of a doped cell in VASP, 3 runs (63 atoms): 2,950 to 4,750 s each on 32 vCPUs (AMD EPYC, Intel Xeon).", "r²SCAN relaxation of a doped cell in VASP, 2 runs (28 atoms): 1,501 to 1,546 s each on 8 vCPUs (AMD EPYC).", "r²SCAN stress of the doped cell in VASP (28 atoms): 585 s on 16 vCPUs (AMD EPYC).", "r²SCAN stress of the undoped cell in VASP (28 atoms): 1,023 s on 16 vCPUs (AMD EPYC).", "r²SCAN bands of the doped cell in VASP (28 atoms): 755 s on 16 vCPUs (AMD EPYC).", "r²SCAN bands of the undoped cell in VASP (28 atoms): 681 s on 16 vCPUs (AMD EPYC).", "TASK bands of the doped cell in VASP (28 atoms): 873 s on 16 vCPUs (AMD EPYC).", "TASK bands of the undoped cell in VASP (28 atoms): 800 s on 16 vCPUs (Intel Xeon).", "LAK bands of the doped cell in VASP (28 atoms): 586 s on 16 vCPUs (AMD EPYC).", "LAK bands of the undoped cell in VASP (28 atoms): 643 s on 16 vCPUs (AMD EPYC).", "HSE06 bands of the doped cell in VASP (28 atoms): 2,462 s on 32 vCPUs (AMD EPYC).", "HSE06 bands of the undoped cell in VASP (28 atoms): 2,366 s on 32 vCPUs (AMD EPYC)."]}